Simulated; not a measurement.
{"formula": "Ac3Cu2CoO9", "space_group": "P-3m1", "property": "Bader charges", "method": {"name": "r²SCAN+U (U = 2.3 eV on Co), with Bader's analysis of the density", "program": "our DFT code", "known_error": "In our tests on over 100 crystals, our DFT code's and VASP's mean charges of an element differed by 0.01 e in the median, and by about 0.3 e at most, in perchlorates, where our DFT code's match a calculation with all the electrons."}, "notes": ["A Bader charge is not an oxidation state: in a salt it's usually smaller, and in an alloy it also counts how the atoms share the space.", "Our own script averages the atoms' charges, and gives any maximum of the density on a bond between two like atoms of a non-metal or metalloid to those atoms.", "Electrons between the atoms, as in an electride, count as an atom's unless the density has a maximum there.", "The values leave out spin–orbit coupling.", "The remaining notes are on the crystal's structure and ground state.", "r²SCAN binds monovalent Cu in oxides too weakly against divalent Cu and the metal, by about 0.1 eV for each Cu atom in our test against measurement. So it makes Cu₂O unstable against CuO and Cu, though the real one is stable.", "r²SCAN+U can choose the wrong magnetic order, or give one to a crystal that really has none."], "caution": "The crystal's structure or ground state is in some doubt; see the notes after the results.", "values": {"mean_charges_e": {"Cu": 1.35, "Co": 1.58, "Ac": 2.29, "O": -1.24}, "mean_basin_volumes_Å3": {"Cu": 7.3, "Co": 7.0, "Ac": 19.4, "O": 11.1}}, "structure": {"cell": {"a": 5.535, "c": 6.788}, "sites": [["Cu", "2d", "1/3", "2/3", 0.3336], ["Co", "1a", 0, 0, 0], ["Ac", "1b", 0, 0, 0.5], ["Ac", "2d", "1/3", "2/3", 0.833], ["O", "3f", 0.5, 0, 0.5], ["O", "6i", 0.1642, 0.8358, 0.1649]], "relaxed_in": "r²SCAN+U (U = 2.3 eV on Co)", "starting_structure": "a calculated one from the Alexandria database"}, "ground_state": {"method": "r²SCAN+U", "program": "our DFT code", "energy_above_hull_meV_per_atom": 19, "magnetic_order": "antiferromagnetic"}, "notes_on_the_results": {"notes": ["The remaining notes are on the crystal's structure and ground state.", "In its magnetic order, a distortion strains the crystal by up to 0.7% and shifts atoms by up to 0.02 Å, which is averaged out in the structure that is given.", "The crystal comes out as a metal with its U, which suits insulators: a U favours moments, and an order of charges or orbitals that would open a gap can be missed."]}, "run_times": {"this_property": ["Our DFT code, r²SCAN+U single point with Bader charges (30 atoms, 400 k-points, spin-polarised): 10 min on 16 vCPUs (Intel Xeon)."]}}